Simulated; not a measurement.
{"material": "amorphous Tb₀.₆Hf₀.₄O₁.₇ on GaN", "family": "amorphous insulators on GaN and silicon carbide", "design": {"channel": "GaN", "host": "Tb", "guest": "Hf", "share": 0.4, "nitrogen": 0}, "what": "one cell of amorphous Tb₀.₆Hf₀.₄O₁.₇", "formula": "Hf15Tb22O63", "method": "Quenched from the melt with the learned potential PET-MAD, which also gave the vibrations, and relaxed with its cell in r²SCAN (our DFT code). The gap with vibrations is from one snapshot, so its difference from the gap at rest is noisy. A gap is at Γ. It passes over one filled level for every 20 anions, and up to as many empty ones that are spread over fewer than ten atoms. The optical permittivity is from r²SCAN in VASP.", "check_against_measurements": {"summary": "Barriers for holes were compared with 18 photoemission values from three groups, mostly of simple oxides on GaN. A change of insulator within one group's values was 0.63 eV off, against 1.03 eV for predicting no change, but among the metal oxides alone it was hardly better than predicting no change. Barriers for electrons failed the same check (1.6 eV off, no better than no change), and oxynitrides, the interface's own dipole and the other properties are unchecked.", "properties": {"barrier for holes": {"bar": "missed, with an error in a change of 0.63 eV, where 0.5 was allowed and predicting no change gives 1.03", "least_change_taken_as_resolved": "0.65 eV"}}, "failed": {"barrier for electrons": "an error in a change of 1.63 eV, against a bar of 0.50 and 1.60 for predicting no change"}}, "known_limit": "Against 12 measured cases on GaN and SiC, ten of this method's conduction edges were within about 0.8 eV, as often high as low. MgO's was about 3 eV too low, and that of an oxide of Al and Ti 1.5 eV too high. So a change in the barrier for electrons between insulators was no better than predicting none. Where our DFT code holds a lanthanide's 4f shell in the core, it uses pslibrary's PAW files with an added f projector. That projector was set by agreement with VASP, so a repeat in VASP isn't wholly independent.", "caveats": ["The learned potential treated Tb as Y. DFT has Tb with its 4f shell in the core, so the edges leave out any 4f levels.", "By our own rule, a cell is partly crystallised if its cations' strongest Bragg peak is over half a perfect crystal's. Glassy ones have 0.15 to 0.4 of it, and some lie between.", "The hybrid's gaps of these glasses can miss those of real films by about 2 eV either way. Silica's is 9.9 eV against a measured 8.9 (Afanas'ev and Stesmans, 2000), and MgO's barriers on GaN are 2.3 eV for holes and 0.1 for electrons, against a measured 1.2 and 2.8 (Supardan and colleagues, 2019)."], "quench_ps": 13.8, "partly_crystallised": false, "density_g_cm3": 8.191, "optical_permittivity_zz": 3.86, "gap_ev": {"r2scan": 4.122, "hse06": 5.112, "dielectric_dependent_pbe0": 5.932, "dielectric_dependent_pbe0_with_vibrations": 5.842}, "cations": {"Hf": {"anions_around": 5.933, "median_bond_angstrom": 2.071}, "Tb": {"anions_around": 6.364, "median_bond_angstrom": 2.313}}, "largest_force_left_ev_angstrom": 0.049, "structure_from_learned_potential": {"lattice_angstrom": [[11.339, 0.0, 0.0], [0.0, 11.339, 0.0], [0.0, 0.0, 11.339]], "sites_fractional": [["O", 0.8493, 0.0016, 0.829], ["Hf", 0.8047, 0.9341, 0.6719], ["Tb", 0.7797, 0.2172, 0.8693], ["Hf", 0.8991, 0.4338, 0.3523], ["O", 0.8306, 0.2862, 0.2785], ["O", 0.6996, 0.8247, 0.5391], ["O", 0.8931, 0.2311, 0.6934], ["Hf", 0.4945, 0.8343, 0.1594], ["Hf", 0.7451, 0.6251, 0.1636], ["Tb", 0.4315, 0.7526, 0.8792], ["O", 0.9948, 0.5541, 0.8103], ["O", 0.6285, 0.1678, 0.196], ["Hf", 0.1827, 0.7913, 0.9838], ["Tb", 0.2557, 0.3233, 0.0541], ["O", 0.1655, 0.9825, 0.9942], ["O", 0.5705, 0.3817, 0.281], ["O", 0.7905, 0.3743, 0.5025], ["O", 0.1951, 0.6688, 0.4072], ["Tb", 0.5044, 0.1869, 0.3458], ["O", 0.0975, 0.039, 0.7437], ["Tb", 0.8915, 0.4357, 0.6743], ["Hf", 0.6315, 0.6913, 0.6881], ["O", 0.6451, 0.0345, 0.9593], ["O", 0.5804, 0.789, 0.0134], ["O", 0.8097, 0.7931, 0.1624], ["Tb", 0.9298, 0.4655, 0.9827], ["O", 0.9213, 0.8355, 0.3739], ["Tb", 0.2028, 0.4947, 0.8069], ["O", 0.3589, 0.1522, 0.9967], ["Tb", 0.2837, 0.0628, 0.8277], ["O", 0.9219, 0.9718, 0.0592], ["O", 0.9411, 0.8037, 0.6507], ["Tb", 0.6268, 0.4555, 0.451], ["O", 0.3442, 0.8316, 0.0534], ["O", 0.8732, 0.4986, 0.1795], ["O", 0.5568, 0.6117, 0.8193], ["O", 0.3877, 0.7616, 0.2816], ["Hf", 0.5351, 0.125, 0.0468], ["O", 0.1047, 0.1778, 0.4949], ["O", 0.0777, 0.7555, 0.1168], ["O", 0.5139, 0.8265, 0.7136], ["Tb", 0.7065, 0.2028, 0.5871], ["Tb", 0.1465, 0.8066, 0.6885], ["O", 0.8562, 0.033, 0.5315], ["O", 0.6498, 0.4921, 0.0821], ["O", 0.7637, 0.583, 0.3549], ["Hf", 0.2574, 0.8216, 0.3921], ["O", 0.1191, 0.4189, 0.9726], ["O", 0.3216, 0.1367, 0.3315], ["Hf", 0.8994, 0.6964, 0.8137], ["O", 0.6151, 0.8796, 0.2864], ["O", 0.2812, 0.868, 0.8147], ["Tb", 0.4579, 0.5019, 0.1783], ["O", 0.1495, 0.9251, 0.2832], ["O", 0.2307, 0.2325, 0.7507], ["O", 0.6611, 0.0339, 0.684], ["O", 0.8055, 0.4066, 0.8474], ["O", 0.6131, 0.2755, 0.9954], ["O", 0.9221, 0.0369, 0.2783], ["Hf", 0.7032, 0.3306, 0.1521], ["O", 0.6232, 0.2821, 0.742], ["O", 0.2863, 0.3583, 0.4897], ["O", 0.1456, 0.1977, 0.1796], ["O", 0.4093, 0.0846, 0.677], ["O", 0.8348, 0.6548, 0.9748], ["Tb", 0.3948, 0.2873, 0.6433], ["Tb", 0.5462, 0.7487, 0.4077], ["Tb", 0.9555, 0.1716, 0.143], ["Tb", 0.8663, 0.6989, 0.494], ["O", 0.1664, 0.8982, 0.5254], ["Hf", 0.2118, 0.2777, 0.3504], ["Tb", 0.5528, 0.4245, 0.8742], ["O", 0.9631, 0.5382, 0.4949], ["Hf", 0.5119, 0.9689, 0.604], ["O", 0.3879, 0.4245, 0.7659], ["Hf", 0.0111, 0.0127, 0.9008], ["O", 0.8393, 0.2913, 0.0475], ["O", 0.4085, 0.4355, 0.0143], ["Hf", 0.9698, 0.8643, 0.1995], ["O", 0.5749, 0.6568, 0.2269], ["O", 0.4567, 0.0105, 0.1653], ["Tb", 0.1565, 0.514, 0.5079], ["O", 0.543, 0.2919, 0.5068], ["O", 0.4146, 0.8681, 0.4874], ["O", 0.9935, 0.1756, 0.9407], ["O", 0.0817, 0.3897, 0.6592], ["O", 0.2611, 0.6516, 0.9129], ["O", 0.6012, 0.0647, 0.462], ["Tb", 0.7509, 0.8778, 0.9791], ["O", 0.7956, 0.6127, 0.6712], ["O", 0.0356, 0.8098, 0.8669], ["O", 0.068, 0.3883, 0.3477], ["Tb", 0.7542, 0.9737, 0.3683], ["Tb", 0.2633, 0.0363, 0.1608], ["Hf", 0.0756, 0.212, 0.6654], ["O", 0.3095, 0.378, 0.2348], ["O", 0.5635, 0.6093, 0.5431], ["O", 0.1924, 0.625, 0.6615], ["O", 0.7444, 0.8009, 0.793], ["Tb", 0.0343, 0.006, 0.4418]]}, "structure_after_r2scan": {"lattice_angstrom": [[11.027, -0.085, -0.12], [-0.085, 11.618, 0.06], [-0.12, 0.06, 11.367]], "sites_fractional": [["O", 0.8378, 0.0041, 0.8373], ["Hf", 0.8025, 0.9359, 0.6772], ["Tb", 0.7901, 0.2328, 0.8636], ["Hf", 0.8949, 0.4414, 0.3527], ["O", 0.8351, 0.2929, 0.2759], ["O", 0.696, 0.8296, 0.5401], ["O", 0.8958, 0.2439, 0.6918], ["Hf", 0.5058, 0.8637, 0.1519], ["Hf", 0.7119, 0.6257, 0.1756], ["Tb", 0.4425, 0.7575, 0.8863], ["O", 0.0015, 0.5615, 0.8049], ["O", 0.6508, 0.1651, 0.1877], ["Hf", 0.188, 0.7998, 0.985], ["Tb", 0.2323, 0.3026, 0.0354], ["O", 0.1666, 0.9839, 0.9957], ["O", 0.5613, 0.3653, 0.2626], ["O", 0.7865, 0.3853, 0.4947], ["O", 0.2249, 0.6651, 0.4045], ["Tb", 0.5065, 0.1832, 0.3347], ["O", 0.0938, 0.0471, 0.7481], ["Tb", 0.8986, 0.4454, 0.6678], ["Hf", 0.6263, 0.6912, 0.6855], ["O", 0.5991, 0.9674, 0.0047], ["O", 0.5949, 0.7407, 0.0575], ["O", 0.826, 0.7665, 0.1636], ["Tb", 0.9224, 0.4816, 0.9823], ["O", 0.9252, 0.84, 0.3802], ["Tb", 0.2193, 0.5005, 0.8152], ["O", 0.3626, 0.1428, 0.0047], ["Tb", 0.2882, 0.0601, 0.8311], ["O", 0.9176, 0.9646, 0.0635], ["O", 0.9421, 0.8106, 0.6515], ["Tb", 0.609, 0.4624, 0.4313], ["O", 0.3588, 0.8539, 0.0428], ["O", 0.8406, 0.4954, 0.1761], ["O", 0.5564, 0.614, 0.8202], ["O", 0.3918, 0.801, 0.2699], ["Hf", 0.5403, 0.1177, 0.0505], ["O", 0.1108, 0.1859, 0.5046], ["O", 0.0926, 0.767, 0.1247], ["O", 0.5121, 0.8265, 0.712], ["Tb", 0.7081, 0.2076, 0.5805], ["Tb", 0.1533, 0.8039, 0.6881], ["O", 0.8602, 0.0354, 0.5391], ["O", 0.6289, 0.4896, 0.0725], ["O", 0.7669, 0.589, 0.3578], ["Hf", 0.2582, 0.8243, 0.39], ["O", 0.1098, 0.4249, 0.9685], ["O", 0.3134, 0.1404, 0.3399], ["Hf", 0.9042, 0.699, 0.8033], ["O", 0.6365, 0.85, 0.2805], ["O", 0.2856, 0.8686, 0.8173], ["Tb", 0.4392, 0.4859, 0.1572], ["O", 0.1453, 0.9302, 0.2871], ["O", 0.2381, 0.2353, 0.7688], ["O", 0.6592, 0.0377, 0.6819], ["O", 0.799, 0.4171, 0.8391], ["O", 0.6178, 0.2617, 0.9833], ["O", 0.9161, 0.0339, 0.2833], ["Hf", 0.7055, 0.3368, 0.1448], ["O", 0.6146, 0.2793, 0.7326], ["O", 0.2983, 0.3658, 0.4776], ["O", 0.1332, 0.1918, 0.1835], ["O", 0.4031, 0.0804, 0.6709], ["O", 0.8377, 0.662, 0.9594], ["Tb", 0.4035, 0.2843, 0.6376], ["Tb", 0.5368, 0.745, 0.4066], ["Tb", 0.9403, 0.1679, 0.1472], ["Tb", 0.8654, 0.7015, 0.4938], ["O", 0.1671, 0.8939, 0.5239], ["Hf", 0.209, 0.2834, 0.348], ["Tb", 0.5526, 0.4243, 0.8662], ["O", 0.9716, 0.5458, 0.4956], ["Hf", 0.5088, 0.9685, 0.6028], ["O", 0.3956, 0.432, 0.7412], ["Hf", 0.0079, 0.0133, 0.9042], ["O", 0.8457, 0.304, 0.0403], ["O", 0.3852, 0.4186, 0.9851], ["Hf", 0.9724, 0.8637, 0.2062], ["O", 0.5519, 0.6044, 0.2729], ["O", 0.4631, 0.0325, 0.1919], ["Tb", 0.1719, 0.517, 0.5114], ["O", 0.5465, 0.29, 0.4948], ["O", 0.4117, 0.8666, 0.4883], ["O", 0.9958, 0.1723, 0.9475], ["O", 0.0949, 0.3935, 0.6621], ["O", 0.2726, 0.6592, 0.9261], ["O", 0.5979, 0.0619, 0.4586], ["Tb", 0.7603, 0.8484, 0.987], ["O", 0.7955, 0.6179, 0.6679], ["O", 0.0381, 0.8161, 0.8683], ["O", 0.0683, 0.396, 0.3512], ["Tb", 0.7534, 0.9692, 0.3781], ["Tb", 0.2611, 0.0403, 0.17], ["Hf", 0.0817, 0.22, 0.6724], ["O", 0.2991, 0.3631, 0.2146], ["O", 0.5604, 0.608, 0.543], ["O", 0.2043, 0.6284, 0.6662], ["O", 0.7427, 0.8015, 0.7916], ["Tb", 0.0404, 0.0139, 0.4472]]}, "run_times": ["r²SCAN and HSE06 on the channel's crystal in our DFT code (4 atoms): 11 s on 16 vCPUs (Intel Xeon).", "melt, quench and vibrations of the glass with PET-MAD, 6 runs (100 atoms): 2,439 to 3,209 s each on 4 vCPUs (AMD EPYC).", "r²SCAN relaxation of the glass in our DFT code, 6 runs (100 atoms): 208 to 530 s each on 16 vCPUs (AMD EPYC, Intel Xeon).", "levels of the glass in our DFT code, once with HSE06 and twice with dielectric-dependent PBE0, 6 runs (100 atoms): 342 to 630 s each on 16 vCPUs (AMD EPYC).", "melt and quench of the insulator on the channel with PET-MAD, 10 runs (285 atoms): 802 to 1,976 s each on 16 vCPUs (AMD EPYC, Intel Xeon).", "r²SCAN relaxation of the stack in our DFT code, 10 runs (375 atoms): 409 to 925 s each on 16 vCPUs (AMD EPYC, Intel Xeon)."]}